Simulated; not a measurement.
{"formula": "Nb3SeBr7", "space_group": "P3m1", "property": "refractive index and optical absorption", "method": {"name": "r²SCAN+rVV10 by independent particles, moved to HSE06's gap, without excitons, local fields, phonons or spin–orbit coupling", "program": "dft", "known_error": "In our tests on 54 crystals with direct gaps over 1.2 eV, it missed the refractive index measured below the gap by 3% on average, while Abbe numbers were about a quarter too high, and absorption near the edge was often only half the measured."}, "notes": ["Local fields would lower the index and the absorption most for light polarised perpendicular to its layers. In our tests on four layered semiconductors, that index less the one within the layers was 0.2 to 0.6 too high, so a large birefringence may be half the real one, and a small one many times too small or of the wrong sign.", "The onsets share the error of HSE06's gap. We have no test on such crystals, and in our tests on other compounds of early transition metals HSE06 was usually wider than the measured gap, mostly an edge of absorption, by 0.4 to 1.0 eV."], "caution": "The crystal's structure or ground state is in some doubt; see the notes after the results.", "values": {"refractive_index_at_long_wavelengths": 2.66, "electronic_permittivity": 7.06, "refractive_index_at_589_nm": 2.67, "refractive_index_at_589_nm_by_polarisation": {"across c": 2.45, "along c": 3.07}, "birefringence_at_long_wavelengths": 0.324, "birefringence_at_589_nm": 0.616, "abbe_number": null, "onset_of_direct_absorption_at_1_per_μm_eV": 1.56, "onset_above_band_gap_eV": 0.0, "onset_of_direct_absorption_at_10_per_μm_eV": 1.87, "direct_absorption_at_589_nm_per_μm": 3.1, "efficiency_of_an_ideal_solar_cell_0.5_μm_thick_by_direct_absorption_percent": 30.3}, "structure": {"cell": {"a": 7.137, "c": 6.431}, "sites": [["Nb", "3d", 0.1356, 0.8644, 0], ["Se", "1a", 0, 0, 0.2918], ["Br", "1b", "1/3", "2/3", 0.7791], ["Br", "3d", 0.5013, 0.4987, 0.2234], ["Br", "3d", 0.8308, 0.1692, 0.738]], "relaxed_in": "r²SCAN+rVV10", "starting_structure": "a calculated one, made by putting other elements into a structure from the Materials Project or the Crystallography Open Database and relaxing it with the learned potential PET-OMat"}, "ground_state": {"method": "r²SCAN+rVV10", "program": "dft", "energy_above_hull_meV_per_atom": 0, "magnetic_order": "none"}, "notes_on_the_results": {"notes": ["Every transition is moved up by 0.65 eV, which makes the least direct gap 1.56 eV, as in HSE06. That is also its band gap.", "The transition across r²SCAN+rVV10's least direct gap, at M, is weak: its Kane energy 2|p|²/m is 0.07 eV, as a mean over polarisations (0.10 across c and 0.00 along c). The first transition at that point whose mean Kane energy is 1 eV or more lies 2.17 eV higher.", "The polarisations' onsets lie close together: their spread, from where one reaches 1 per μm to where all do, is 0.05 eV.", "Up to 9 eV, the mean ε₂, smoothed by 0.1 eV, has peaks of 2.8 at 1.8 eV, 2.6 at 2.6 eV, 8.7 at 3.9 eV and 7.8 at 6.8 eV.", "Light of 589 nm lies above the direct gap, so the index there is the real part of a complex one, which we haven't tested and which can change fast with the wavelength. The mean index doesn't rise from 656 nm to 486, where it is 2.90 and 2.86, so it has no Abbe number.", "Sunlight (AM1.5G) offers 27.1 mA/cm² above the band gap of 1.56 eV, of which a film 500 nm thick on a mirror, with no reflection at its front, absorbs 26.2. With only the radiative loss of a perfect absorber with that gap, a film's efficiency would be 30.3%.", "The remaining notes are on the crystal's structure and ground state.", "At its size, the gap in r²SCAN+rVV10 is typically 20 to 40% too narrow, by our tests, and can be under half the real one."]}, "run_times": {"this_property": ["HSE06 single point with band energies (11 atoms, 80 k-points, bands at 5 k-points): 58 s on 16 vCPUs (Intel Xeon).", "r²SCAN+rVV10 single point with independent-particle optics (11 atoms, 150 k-points, 119 bands, k·p interpolation between the k-points): 75 s on 4 vCPUs (Intel Xeon).", "r²SCAN+rVV10 single point with independent-particle optics (11 atoms, 150 k-points, 1 k-point for the optics, 32 empty bands): 46 s on 4 vCPUs (Intel Xeon).", "Together these used 24 vCPU-minutes."]}}